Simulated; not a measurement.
{"formula": "Ca2NiPt3As4", "space_group": "P-4m2", "property": "band gap", "method": {"name": "HSE06, without phonons or spin–orbit coupling", "program": "dft", "known_error": "In our tests HSE06 closed several narrow gaps, of up to 0.3 eV, and an optical one of 0.75 eV. A zero can also be false where the real crystal has a lower symmetry."}, "structure": {"cell": {"a": 4.307, "c": 10.043}, "sites": [["Ca", "2g", 0, 0.5, 0.2436], ["Ni", "1a", 0, 0, 0], ["Pt", "1b", 0.5, 0.5, 0], ["Pt", "2g", 0, 0.5, 0.6297], ["As", "1c", 0.5, 0.5, 0.5], ["As", "1d", 0, 0, 0.5], ["As", "2g", 0, 0.5, 0.8732]], "relaxed_in": "r²SCAN", "starting_structure": "a calculated one from the Alexandria database"}, "values": {"band_gap_eV": 0.0, "band_gap_with_spin_orbit_eV": null}, "ground_state": {"method": "r²SCAN", "program": "dft", "energy_above_hull_meV_per_atom": 127, "band_gap_eV": 0.0, "band_gap_with_spin_orbit_eV": 0.0, "magnetic_order": "none"}, "notes_on_the_results": {"notes": ["HSE06 with spin–orbit coupling wasn't run, since so plain a metal would have no gap with it either."]}, "run_times": {"this_property": ["HSE06 single point with band energies (10 atoms, 147 k-points, bands at 7 k-points): 33 s on 16 vCPUs (AMD EPYC)."]}}